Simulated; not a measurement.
{"about": "The threshold displacement energy is the least kinetic energy that one atom of a crystal has to be given for a defect to be left behind. It decides which ions and electrons damage the crystal in plasma etching, ion implantation and electron microscopy, and it depends strongly on the direction of the kick.", "case": "Ge, bonded to 4 Si, in SiGe (zinc blende structure), kicked in one direction (random direction 2, along [−0.08 −1 −0.75], 33° from pointing at a bonded neighbour)", "series": ["Displacing Ge, bonded to 4 Si, in SiGe (zinc blende structure), as the kick's direction (indexed in cubic axes) changes", "Displacing an atom X, bonded to 4 A, in crystals AX of the zinc blende structure, with the kick's direction fixed (random direction 2, along [−0.08 −1 −0.75], 33° from pointing at a bonded neighbour), as the crystal changes"], "method": "Born–Oppenheimer molecular dynamics in r²SCAN, in VASP (plane waves to 300 eV, the PAW files Si, Ge, one mean-value k-point, no spin, and Gaussian smearing of 0.1 eV), in a cell of 144 atoms at the lattice constants of r²SCAN. One atom of the relaxed crystal is given the kick, and our own velocity Verlet integrator moves the atoms on VASP's forces. Friction on the half of the atoms that lie farthest from the kick stands in for the rest of the crystal. A trajectory ends once every atom is back on a site of its own element, though not necessarily its first one, or once the damage has stopped changing. What is left is then relaxed, and counts as damage if an atom is still out of place and the cell lies over 0.5 eV above the perfect one. The kick is raised in strides of 20%, or more while no atom gets far, and the first stride that leaves damage is halved. Where an atom first went over 1.8 bonds and came back, at under two thirds of the threshold, the kicks 9.5% on either side are tried too. This ordered crystal stands in for the alloy in chips, which is random.", "limits": "The nuclei are classical and start at rest, with no thermal or zero-point motion, which would blur the threshold. The electrons stay in their lowest state without spin, so excited states and doping play no part. The cell as a whole is neutral, though a vacancy and an interstitial in it can take opposite charges. Damage counts as lasting if it's still there at the end, however small the barrier to its healing, so much of it may not survive at room temperature. A stronger kick doesn't always leave more damage, and a narrow window of damage can be missed between the kicks that were tried, or below them.", "tests_of_the_method": "The cell's size, the friction and the rules for ending a trajectory were tested without DFT, on 180 thresholds in eight classical models of Si, diamond, SiC, GaN, CdTe, quartz and MgO, against longer runs in cells of about 4,000 atoms with no friction, and with the damage relaxed in both. Of the thresholds for any damage, 60% were the same and 86% within 20%, but 8% differed by over a factor of 1.5, and those for a vacancy and an interstitial did about as well. In the same models a search in steps of 9.5% found a lower window of damage in a tenth of the cases, a median 30% lower. The PAW files' errors at short range are from two free atoms' energy in r²SCAN, in VASP at 400 eV, less that with all electrons, in PySCF. Of 24 relaxed vacancy–interstitial pairs that were drawn at random (in Al2O3, AlN, GaAs, Ge, MgO, Si3N4, SiC, SiGe, SiO2), and run for 0.5 ps at about 250 K, 24 lasted. ", "lab_check": "In tetrahedral semiconductors this method passed its check against measurements. It sets r²SCAN's least threshold for a vacancy and an interstitial, over 10 to 16 directions, against one study's least threshold for each atom, as measured by irradiation with electrons: Si in Si, 10.4 against 12.9 eV (−19%, Loferski and Rappaport, Phys. Rev. 111, 432 (1958)); Ge in Ge, 9.52 against 14.5 eV (−34%, Loferski and Rappaport, Phys. Rev. 111, 432 (1958)); C in diamond, 31.1 against 35 eV (−11%, Phys. Rev. B 14, 3690 (1976)); C in SiC (3C), 18 against 21 eV (−14%, Limoge, C. R. Physique 9, 370 (2008)); As in GaAs, 10.4 against 10 eV (+4%, Barry et al., IEEE Trans. Nucl. Sci. 37, 1726 (1990)); P in InP, 10.4 against 8 eV (+30%, Massarani and Bourgoin, Phys. Rev. B 34, 2470 (1986)); Ga in GaN, 23.7 against 19 eV (+25%, IEEE Trans. Nucl. Sci. (2002)). The median error is 19%, against a pass mark of 25%. Of the 13 pairs whose measured values differ by a factor of 1.5 or more, 11 are in the right order, against a mark of 80%, and the error in their log ratios is 32% of those ratios' size, against a mark of 50%. Our rule for an empty site was changed after InP's first results had been seen. That is 7 of the 14 atoms that were planned, and the rest were left out for their cost and their little use in chips. Indium in InP wasn't among them, as its two measurements disagree (3 to 4 eV, and 6.7), but our 10.4 eV is at least 55% over both, and with 6.7 the pairs' order would just miss its mark. Our damage may be among any element and has to last only a picosecond or less, whereas a measurement is put down to one element, and sees only defects that last far longer.", "crystal_in_r²SCAN": {"name": "SiGe (zinc blende structure)", "axes_in_which_directions_are_indexed_Å": {"a": [5.553, 0.0, 0.0], "b": [0.0, 5.553, 0.0], "c": [0.0, 0.0, 5.553]}, "volume_per_atom_Å³": 21.41, "masses_Da": {"Si": 28.08, "Ge": 72.63}, "shortest_distance_between_the_supercell's_images_Å": 16.2, "the_struck_atom's_bonds_Å": {"Si": [2.4, 2.4, 2.4, 2.4]}, "the_struck_atom's_Bader_charge": -0.37, "mean_Bader_charges": {"Si": 0.37, "Ge": -0.37}}, "direction": {"name": "random direction 2, along [−0.08 −1 −0.75], 33° from pointing at a bonded neighbour", "unit_vector": [-0.061, -0.8, -0.597], "atoms_near_its_line": [{"element": "Si", "ahead_Å": 0.2, "aside_Å": 2.4}, {"element": "Si", "ahead_Å": 2.02, "aside_Å": 1.3}, {"element": "Ge", "ahead_Å": 3.88, "aside_Å": 0.61}, {"element": "Si", "ahead_Å": 4.08, "aside_Å": 2.14}]}, "threshold_displacement_energy_in_r²SCAN": {"for_any_lasting_damage": {"eV": 16.4, "between_eV": [15.7, 17.2]}, "for_a_vacancy_and_an_interstitial": {"eV": 49.1, "between_eV": [46.9, 51.4]}, "about": "Each is the middle of the two kicks that it lies between. The second needs an empty site: one that is left over when as many sites as possible are each given an atom of their own, within 0.8 of their shortest bond, or 0.65 for an atom of another element that has a nearer site. The second is usually sought up to three times the first, or 153 eV. The first also counts switched bonds and swapped atoms, if they cost over 0.5 eV. Either counts damage among any of the crystal's elements, and not only the struck one."}, "kicks_tried_in_r²SCAN": [{"kick_eV": 6.91, "outcome": "no damage: the crystal healed", "farthest_move_of_the_struck_atom_Å": 1.68, "most_kinetic_energy_of_another_atom_eV": 1.7, "fs": 215, "steps": 53, "drift_in_energy_as_percent_of_the_kick": 0.2}, {"kick_eV": 8.29, "outcome": "no damage: the crystal healed", "farthest_move_of_the_struck_atom_Å": 1.95, "most_kinetic_energy_of_another_atom_eV": 2.1, "fs": 242, "steps": 64, "drift_in_energy_as_percent_of_the_kick": 0.3}, {"kick_eV": 9.95, "outcome": "no damage: the crystal healed", "farthest_move_of_the_struck_atom_Å": 2.2, "most_kinetic_energy_of_another_atom_eV": 2.5, "fs": 262, "steps": 73, "drift_in_energy_as_percent_of_the_kick": 0.3}, {"kick_eV": 11.9, "outcome": "no damage: the crystal healed", "farthest_move_of_the_struck_atom_Å": 2.43, "most_kinetic_energy_of_another_atom_eV": 3.0, "fs": 319, "steps": 90, "drift_in_energy_as_percent_of_the_kick": 0.2}, {"kick_eV": 14.3, "outcome": "no damage: the crystal healed", "farthest_move_of_the_struck_atom_Å": 2.66, "most_kinetic_energy_of_another_atom_eV": 3.5, "fs": 468, "steps": 126, "drift_in_energy_as_percent_of_the_kick": 0.0}, {"kick_eV": 15.7, "outcome": "no damage: the crystal healed", "farthest_move_of_the_struck_atom_Å": 2.77, "most_kinetic_energy_of_another_atom_eV": 3.8, "fs": 367, "steps": 106, "drift_in_energy_as_percent_of_the_kick": 0.0}, {"kick_eV": 17.2, "outcome": "damage with no empty site (atoms between sites or sharing one: 1 Ge and 1 Si)", "farthest_move_of_the_struck_atom_Å": 2.89, "most_kinetic_energy_of_another_atom_eV": 4.1, "stored_energy_eV": 3.0, "fs": 773, "steps": 193, "drift_in_energy_as_percent_of_the_kick": 0.2}, {"kick_eV": 20.6, "outcome": "no damage: the crystal healed", "farthest_move_of_the_struck_atom_Å": 3.15, "most_kinetic_energy_of_another_atom_eV": 4.8, "fs": 667, "steps": 176, "drift_in_energy_as_percent_of_the_kick": 0.0}, {"kick_eV": 24.8, "outcome": "no damage: the crystal healed", "farthest_move_of_the_struck_atom_Å": 3.61, "most_kinetic_energy_of_another_atom_eV": 5.6, "fs": 831, "steps": 210, "drift_in_energy_as_percent_of_the_kick": 0.2}, {"kick_eV": 29.7, "outcome": "not counted as damage, for its low energy, though 1 Ge and 1 Si stayed out of place", "farthest_move_of_the_struck_atom_Å": 4.65, "most_kinetic_energy_of_another_atom_eV": 6.4, "stored_energy_eV": -0.07, "fs": 1179, "steps": 295, "drift_in_energy_as_percent_of_the_kick": 0.0}, {"kick_eV": 35.7, "outcome": "not counted as damage, for its low energy, though 1 Ge and 1 Si stayed out of place", "farthest_move_of_the_struck_atom_Å": 5.27, "most_kinetic_energy_of_another_atom_eV": 8.5, "stored_energy_eV": -0.07, "fs": 1591, "steps": 382, "drift_in_energy_as_percent_of_the_kick": 0.3}, {"kick_eV": 42.8, "outcome": "no damage: the crystal healed, after 2 Ge atoms had changed places", "farthest_move_of_the_struck_atom_Å": 5.99, "most_kinetic_energy_of_another_atom_eV": 11.5, "fs": 1440, "steps": 379, "drift_in_energy_as_percent_of_the_kick": 0.0}, {"kick_eV": 46.9, "outcome": "not counted as damage, for its low energy, though 1 Ge and 1 Si stayed out of place", "farthest_move_of_the_struck_atom_Å": 6.22, "most_kinetic_energy_of_another_atom_eV": 13.4, "stored_energy_eV": -0.08, "fs": 1409, "steps": 362, "drift_in_energy_as_percent_of_the_kick": -1.2}, {"kick_eV": 51.4, "outcome": "damage (empty sites: 1 Ge; atoms between sites or sharing one: 3 Si; atoms on another element's site: 3 Ge and 1 Si)", "farthest_move_of_the_struck_atom_Å": 6.32, "most_kinetic_energy_of_another_atom_eV": 15.5, "stored_energy_eV": 8.63, "fs": 1792, "steps": 427, "drift_in_energy_as_percent_of_the_kick": 0.1}], "course_of_the_weakest_damaging_kick_in_r²SCAN": {"kick_eV": 17.2, "columns": ["fs", "the struck atom's distance from its site, Å", "its kinetic energy, eV", "the cell's potential energy, eV"], "rows": [[6.34, 0.42, 15.95, 1.21], [8.07, 0.54, 15.16, 1.93], [11.67, 0.76, 13.08, 3.56], [17.68, 1.08, 9.87, 4.66], [26.45, 1.49, 7.76, 4.96], [39.77, 2.02, 5.05, 7.91], [60.37, 2.53, 1.74, 10.89], [91.18, 2.82, 0.35, 13.81], [134.94, 2.88, 0.15, 13.94], [199.42, 2.6, 0.36, 11.06], [296.75, 0.94, 3.36, 7.69], [444.75, 1.57, 0.54, 8.64], [663.88, 1.17, 0.25, 6.86]], "highest_potential_energy": {"eV": 14.32, "as_percent_of_the_kick": 83, "fs": 111.1, "the_struck_atom's_distance_from_its_site_Å": 2.88}, "most_kinetic_energy_of_another_atom": {"element": "Si", "eV": 4.13, "fs": 26.5}, "closest_approaches_Å": {"Ge–Ge": 2.02, "Ge–Si": 1.87, "Si–Si": 2.11}, "error_of_the_PAW_files_for_two_free_atoms_that_close_as_percent_of_the_kick": {"Ge–Ge": 0.1, "Ge–Si": 0.3}}, "what_it_leaves_in_r²SCAN": {"kick_eV": 17.2, "the_struck_atom_ends": "between sites, 1.2 Å from its start", "empty_sites": [], "atoms_out_of_place": 2, "those_atoms": [{"atom": "another Si (number 12)", "moved_Å": 1.3, "nearest_site": "Si", "from_that_site_Å": 1.3, "neighbours_Å": [["Ge", 2.28], ["Ge", 2.43], ["Ge", 2.43], ["Si", 2.46]]}, {"atom": "the struck Ge (number 1)", "moved_Å": 1.18, "nearest_site": "Ge", "from_that_site_Å": 1.18, "neighbours_Å": [["Si", 2.28], ["Si", 2.42], ["Si", 2.42], ["Ge", 2.62]]}], "atoms_that_took_a_like_atom's_site": 0, "stored_energy_eV": 3.0, "stored_as_percent_of_the_kick": 17}, "what_the_weakest_kick_that_empties_a_site_leaves_in_r²SCAN": {"kick_eV": 51.4, "the_struck_atom_ends": "on its own site, 0.1 Å from its start", "empty_sites": [{"element": "Ge", "from_the_struck_atom's_site_Å": 3.93}], "atoms_out_of_place": 7, "the_six_that_moved_most": [{"atom": "another Ge (number 93)", "moved_Å": 4.57, "nearest_site": "Si", "from_that_site_Å": 0.53, "from_the_nearest_empty_site_or_its_periodic_image_Å": 1.93, "neighbours_Å": [["Ge", 2.48], ["Ge", 2.5], ["Ge", 2.63]]}, {"atom": "another Si (number 118)", "moved_Å": 4.55, "nearest_site": "Ge", "from_that_site_Å": 0.12, "from_the_nearest_empty_site_or_its_periodic_image_Å": 3.86, "neighbours_Å": [["Si", 2.35], ["Si", 2.37], ["Si", 2.41], ["Ge", 2.47]]}, {"atom": "another Si (number 92)", "moved_Å": 2.89, "nearest_site": "Si", "from_that_site_Å": 1.2, "from_the_nearest_empty_site_or_its_periodic_image_Å": 5.17, "neighbours_Å": [["Si", 2.25], ["Ge", 2.4], ["Ge", 2.4], ["Ge", 2.47]]}, {"atom": "another Si (number 26)", "moved_Å": 2.33, "nearest_site": "Si", "from_that_site_Å": 2.3, "from_the_nearest_empty_site_or_its_periodic_image_Å": 6.06, "neighbours_Å": [["Si", 2.42], ["Si", 2.43], ["Si", 2.51], ["Si", 2.55], ["Ge", 2.73], ["Ge", 2.82], ["Ge", 2.87], ["Ge", 2.87]]}, {"atom": "another Ge (number 101)", "moved_Å": 2.03, "nearest_site": "Si", "from_that_site_Å": 0.45, "from_the_nearest_empty_site_or_its_periodic_image_Å": 2.76, "neighbours_Å": [["Si", 2.47], ["Ge", 2.47], ["Ge", 2.48]]}, {"atom": "another Ge (number 95)", "moved_Å": 1.98, "nearest_site": "Si", "from_that_site_Å": 0.44, "from_the_nearest_empty_site_or_its_periodic_image_Å": 1.98, "neighbours_Å": [["Si", 2.47], ["Ge", 2.48], ["Ge", 2.52]]}], "atoms_that_took_a_like_atom's_site": 1, "stored_energy_eV": 8.63, "stored_as_percent_of_the_kick": 17}, "energies_by_method": {"about": "Single points in VASP, without spin, on the r²SCAN structures from the kick of 17.2 eV, each less the perfect cell's energy in the same method. They show how far the methods agree on the energies behind the threshold, and aren't thresholds themselves.", "potential_energy_of_its_highest_frame": {"r²SCAN": {"eV": 14.32}, "PBEsol": {"eV": 11.78, "percent_over_r²SCAN": -17.8}, "RPBE": {"eV": 12.38, "percent_over_r²SCAN": -13.6}, "HSE06": {"eV": 14.73, "percent_over_r²SCAN": 2.8}, "with_other_settings": {"r²SCAN on four k-points": {"eV": 14.21, "percent_over_r²SCAN": -0.8}, "r²SCAN at 500 eV, with the PAW files Si_GW, Ge_d_GW": {"eV": 14.29, "percent_over_r²SCAN": -0.2}}, "the_methods_agree_on_its_sign": true}, "energy_stored_in_the_relaxed_damage": {"r²SCAN": {"eV": 3.0}, "PBEsol": {"eV": 2.54, "percent_over_r²SCAN": -15.3}, "RPBE": {"eV": 2.67, "percent_over_r²SCAN": -11.0}, "HSE06": {"eV": 3.02, "percent_over_r²SCAN": 0.4}, "with_other_settings": {"r²SCAN on four k-points": {"eV": 2.94, "percent_over_r²SCAN": -2.1}, "r²SCAN at 500 eV, with the PAW files Si_GW, Ge_d_GW": {"eV": 2.99, "percent_over_r²SCAN": -0.4}}, "the_methods_agree_on_its_sign": true}, "spin": "In r²SCAN, a start from parallel moments on the atoms around the damage finds no lower state with spin."}, "projectiles_from_r²SCAN's_threshold_for_any_damage": {"about": "The least energy with which each could hand a free atom of this element 16.4 eV, in one head-on collision. These aren't a real ion's thresholds: it loses energy on its way in and pushes on several atoms at once, but in a compound can hand on more by way of another element's atom.", "ions_eV": {"H": 304.0, "He": 82.8, "B": 36.4, "F": 24.9, "Ar": 17.9, "As": 16.4, "Xe": 17.9}, "electron_keV": 392.0}, "repeats": [{"method": "r²SCAN in a larger cell, of 250 atoms", "about": "Its search began at the main one's two deciding kicks, and has the same steps of 9.5%, so a smaller change may not show. Even two runs of one kick with the same settings can end differently, as tiny differences grow, so a change needn't come from what was altered.", "threshold_for_any_lasting_damage_eV": 31.1, "percent_over_the_main_one": 90, "kicks_that_left_no_damage_eV": [15.7, 17.2, 20.6, 24.8, 29.7], "kicks_that_left_damage_eV": [32.6, 35.7]}], "doubts": ["Some of these results are doubtful; see the notes after them."], "structures": {"about": "Lengths are in Å, positions are Cartesian, and atoms are counted from 0.", "primitive_cell": {"symbols": ["Si", "Ge"], "cell": [[0.0, 2.7765, 2.7765], [2.7765, 0.0, 2.7765], [2.7765, 2.7765, 0.0]], "positions": [[5.5531, 2.7765, 2.7765], [1.3883, 1.3883, 1.3883]]}, "struck_atom_of_the_primitive_cell": 1, "supercell_in_primitive_vectors": [[-5, 2, 2], [-2, 5, -1], [2, 1, -5]], "struck_atom_of_the_supercell": {"number": 1, "starts_at": [15.271, -9.718, -1.388]}, "supercell_after_the_kick_of_17.2_eV": {"symbols": ["Si", "Ge", "Si", "Ge", "Si", "Ge", "Si", "Ge", "Si", "Ge", "Si", "Ge", "Si", "Ge", "Si", "Ge", "Si", "Ge", "Si", "Ge", "Si", "Ge", "Si", "Ge", "Si", "Ge", "Si", "Ge", "Si", "Ge", "Si", "Ge", "Si", "Ge", "Si", "Ge", "Si", "Ge", "Si", "Ge", "Si", "Ge", "Si", "Ge", "Si", "Ge", "Si", "Ge", "Si", "Ge", "Si", "Ge", "Si", "Ge", "Si", "Ge", "Si", "Ge", "Si", "Ge", "Si", "Ge", "Si", "Ge", "Si", "Ge", "Si", "Ge", "Si", "Ge", "Si", "Ge", "Si", "Ge", "Si", "Ge", "Si", "Ge", "Si", "Ge", "Si", "Ge", "Si", "Ge", "Si", "Ge", "Si", "Ge", "Si", "Ge", "Si", "Ge", "Si", "Ge", "Si", "Ge", "Si", "Ge", "Si", "Ge", "Si", "Ge", "Si", "Ge", "Si", "Ge", "Si", "Ge", "Si", "Ge", "Si", "Ge", "Si", "Ge", "Si", "Ge", "Si", "Ge", "Si", "Ge", "Si", "Ge", "Si", "Ge", "Si", "Ge", "Si", "Ge", "Si", "Ge", "Si", "Ge", "Si", "Ge", "Si", "Ge", "Si", "Ge", "Si", "Ge", "Si", "Ge", "Si", "Ge"], "cell": [[11.1062, -8.3296, -8.3296], [11.1062, -8.3296, 8.3296], [-11.1062, -8.3296, 8.3296]], "positions": [[19.48, -8.32, 0.01], [15.68, -8.93, -0.61], [19.54, -11.14, 2.84], [15.28, -12.46, 1.37], [19.39, -13.87, 5.56], [15.27, -15.26, 4.15], [22.24, -11.12, 5.6], [18.04, -12.48, 4.16], [19.41, -16.66, 8.33], [15.26, -18.06, 6.93], [13.88, -5.59, -2.76], [9.6, -6.9, -4.23], [13.43, -9.19, -0.86], [9.67, -9.73, -1.4], [16.8, -5.48, -0.01], [12.44, -7.07, -1.51], [13.88, -11.09, 2.74], [9.61, -12.56, 1.43], [16.8, -8.34, 2.85], [12.45, -9.84, 1.26], [13.88, -13.87, 5.54], [9.76, -15.27, 4.15], [16.64, -11.11, 5.54], [12.5, -12.46, 4.15], [19.46, -8.37, 5.59], [15.28, -9.7, 4.14], [13.89, -16.65, 8.35], [9.75, -18.04, 6.94], [16.64, -13.86, 8.36], [12.51, -15.28, 6.93], [19.43, -11.13, 8.36], [15.26, -12.49, 6.94], [13.88, -19.45, 11.12], [9.75, -20.84, 9.71], [11.13, -5.64, -0.03], [6.91, -6.93, -1.37], [8.29, -11.1, 2.79], [4.17, -12.5, 1.4], [11.13, -8.36, 2.68], [6.91, -9.7, 1.4], [13.96, -5.72, 2.61], [9.7, -6.95, 1.38], [8.44, -13.82, 5.52], [4.17, -15.29, 4.2], [11.13, -11.06, 5.54], [6.93, -12.5, 4.18], [13.9, -8.32, 5.53], [9.73, -9.7, 4.13], [16.66, -5.56, 5.55], [12.52, -6.98, 4.08], [11.13, -13.88, 8.32], [7.1, -15.15, 6.93], [13.87, -11.1, 8.33], [9.78, -12.44, 6.93], [16.64, -8.36, 8.33], [12.51, -9.68, 6.94], [11.13, -16.67, 11.11], [7.1, -18.06, 9.83], [13.87, -13.79, 11.21], [9.75, -15.26, 9.73], [5.53, -8.3, 2.8], [1.4, -9.73, 1.39], [8.32, -5.55, 2.78], [4.14, -6.89, 1.45], [11.14, -2.83, 2.76], [6.9, -4.14, 1.44], [5.53, -11.12, 5.55], [1.39, -12.51, 4.19], [8.33, -8.3, 5.53], [4.15, -9.72, 4.17], [11.13, -5.57, 5.5], [6.91, -6.89, 4.19], [8.35, -11.07, 8.29], [4.18, -12.52, 6.96], [11.12, -8.3, 8.32], [6.93, -9.71, 6.91], [13.89, -5.56, 8.33], [9.72, -6.92, 6.92], [8.34, -13.88, 11.11], [4.47, -15.41, 9.58], [11.04, -11.12, 11.04], [7.01, -12.43, 9.73], [13.87, -8.34, 11.13], [9.69, -9.68, 9.68], [11.04, -13.95, 13.87], [7.01, -15.26, 12.56], [5.51, -2.73, 2.86], [1.38, -4.16, 1.39], [8.33, -0.01, 2.81], [4.15, -1.39, 1.41], [2.77, -8.33, 5.56], [-1.33, -9.72, 4.22], [5.52, -5.47, 5.59], [1.38, -6.94, 4.17], [8.35, -2.76, 5.56], [4.07, -3.97, 4.36], [2.79, -11.13, 8.33], [-1.38, -12.53, 6.95], [5.54, -8.33, 8.3], [1.4, -9.72, 6.97], [8.32, -5.52, 8.32], [4.15, -6.92, 6.93], [11.13, -2.79, 8.31], [6.92, -4.08, 6.97], [5.56, -11.11, 11.1], [1.42, -12.57, 9.68], [8.27, -8.32, 11.06], [4.17, -9.72, 9.71], [11.11, -5.56, 11.11], [6.91, -6.93, 9.67], [8.3, -11.11, 13.88], [4.17, -12.59, 12.4], [10.95, -8.31, 13.77], [6.92, -9.71, 12.49], [8.27, -13.93, 16.67], [4.17, -15.28, 15.27], [5.55, 2.75, 2.79], [1.4, 1.39, 1.4], [2.41, -2.6, 5.73], [-1.4, -4.16, 4.17], [5.62, 0.13, 5.67], [1.23, -1.37, 4.08], [0.01, -8.34, 8.36], [-4.17, -9.75, 6.95], [2.77, -5.53, 8.32], [-1.41, -6.98, 6.98], [5.62, -2.66, 8.45], [1.24, -4.26, 6.96], [2.79, -8.33, 11.1], [-1.38, -9.74, 9.74], [5.55, -5.54, 11.08], [1.4, -6.93, 9.72], [2.8, -11.16, 13.83], [-1.38, -12.5, 12.49], [5.54, -8.32, 13.89], [1.41, -9.75, 12.47], [5.54, -11.1, 16.67], [1.41, -12.52, 15.24], [-0.16, -2.89, 8.35], [-4.19, -4.16, 6.95], [0.01, -5.54, 11.09], [-4.19, -6.98, 9.73], [0.03, -8.35, 13.87], [-4.18, -9.69, 12.58]]}}, "notes_on_the_results": {"doubts": ["At 51.4 eV the atoms were still rearranging when the time ran out.", "A repeat (r²SCAN in a larger cell) gave 31.1 eV for any damage, and not 16.4.", "The damage at 17.2 eV lies in a narrow window, since the next stronger kick that was tried, 20.6 eV, left none."]}, "run_times": ["r²SCAN relaxation of the crystal's own cell in VASP (2 atoms): 33 s on 16 vCPUs (AMD EPYC).", "r²SCAN relaxation in VASP, 2 runs (144 to 250 atoms): 229 to 488 s each on 32 vCPUs (AMD EPYC).", "a leg of a r²SCAN trajectory in VASP, 74 runs (144 to 250 atoms): 257 to 12,707 s each on 32 vCPUs (AMD EPYC, Intel Xeon).", "r²SCAN relaxation after a trajectory, in VASP, 8 runs (144 to 250 atoms): 294 to 949 s each on 32 vCPUs (AMD EPYC, Intel Xeon).", "single points in VASP (r²SCAN, PBEsol, RPBE), 3 runs (144 atoms): 119 to 159 s each on 32 vCPUs (AMD EPYC, Intel Xeon).", "single point in VASP (r²SCAN), 7 runs (144 atoms): 168 to 708 s each on 32 vCPUs (AMD EPYC, Intel Xeon).", "single points in VASP (r²SCAN, HSE06), 3 runs (144 atoms): 1,119 to 1,328 s each on 32 vCPUs (AMD EPYC, Intel Xeon).", "r²SCAN single point in VASP, with Bader's charges by critic2 (144 atoms): 173 s on 32 vCPUs (AMD EPYC)."]}